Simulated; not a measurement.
{"material": "A free film of polar orthorhombic (Pca2₁) Hf0.5Zr0.5O2 with (101) faces, 8 layers of cations thick, at its crystal's own lattice, with 4 × (H2O taken up) on each face of the cell", "series": ["A free film of polar orthorhombic (Pca2₁) Hf0.5Zr0.5O2 with (101) faces, 8 layers of cations thick, at its crystal's own lattice, with both faces ended alike. What changes is the ending.", "A free film of a compound in the phase polar orthorhombic (Pca2₁) with (101) faces, 8 layers of cations thick, at its crystal's own lattice, with 4 × (H2O taken up) on each face of the cell. What changes is the compound.", "A free film of Hf0.5Zr0.5O2 with faces that come from the fluorite cube's {110}, 8 layers of cations thick, at its crystal's own lattice, with 4 × (H2O taken up) on each face of the cell. What changes is the phase and its face.", "A free film of polar orthorhombic (Pca2₁) Hf0.5Zr0.5O2 with (101) faces, 8 layers of cations thick, at its crystal's own lattice, with n × (H2O taken up) on each face of the cell. What changes is the number n.", "A free film of polar orthorhombic (Pca2₁) Hf0.5Zr0.5O2 with (101) faces, 8 layers of cations thick, at its crystal's own lattice, with 4 × (H2O taken up) on each face of the cell. What changes is what cancels the polarisation's bound charge."], "method": "Plane-wave PAW DFT in VASP 6.6.1, with static nuclei and a 600 eV cutoff, on a neutral periodic film of Zr8Hf8O40H16 with 14 Å of vacuum and a dipole correction. It was cut from the crystal's r²SCAN+rVV10 structure (indexed on a cell of 5.248, 5.039 and 5.061 Å at 90.0°, 90.2° and 90.0°), with a face of 5.039 × 7.304 Å at 90.0°. Hf and Zr fill alternate planes, which cross the film. Energies are on a 2×1 k-mesh that is shifted off Γ. Levels are on a 2×2 one with Γ, which can miss a band's edge, and so are HSE06's energies, as differences from r²SCAN+rVV10's. One-shot HSE06 is HSE06's energy and levels on r²SCAN+rVV10's orbitals, without self-consistency. There is no vibrational energy, substrate or electrode. The learned potential PET-MAD, with an electrostatic term of ours, relaxed 2420 arrangements of a face on 2 cuts of the crystal, with the inside held, and then 77 whole films. It also relaxed 6 starts made from the forms that like films take at another thickness or strain, in a smaller cell or in a like compound, or from its own with Hf and Zr exchanged. With steps from PET-MAD, r²SCAN+rVV10 relaxed 7 structures, and this is the lowest that keeps the phase. The others ended +0.03, +0.03, +0.40, -0.50, +0.57 and -1.40 eV from it. No larger cell was searched, and no other phase unless this film or a like one fell into it. Every atom was free, with no symmetry. The other functionals' values are single points on that structure and on its crystal's. By our own marks, a film keeps its phase if at most a twentieth of its middle layers' bonds break, as few are new, and as vectors they lie within 0.35 Å of the crystal's on average. A bond that moves by over 1.2 Å counts as broken.", "known_errors": ["r²SCAN+rVV10's adsorption energies of water, with no vibrations, against 10 heats measured on oxides' powders: 39% off on average (our mark is 25%), and 10 are too large in size; the changes between them are 59% off (mark 50%), and 26 of 33 go the right way. This missed our marks.", "r²SCAN+rVV10's adsorption energies of water and ammonia, with no vibrations, against 6 from thermal desorption off single faces of TiO2 and MgO: 24% off on average (our mark is 25%), and 5 are too large in size; the changes between them are 40% off (mark 50%), and 6 of 6 go the right way. This met our marks.", "r²SCAN+rVV10's surface energies with water, against 7 measured on powders: 62% off on average (our mark is 25%), and 0 are too large in size; the changes between them are 92% off (mark 50%), and 13 of 17 go the right way. This missed our marks.", "The crystals' ionisation energies in HSE06, one-shot or self-consistent, against 9 from photoemission on oxides and GaN: 7% off on average (our mark is 10%), and 3 are too large in size; the changes between them are 71% off (mark 50%), and 24 of 27 go the right way. This missed our marks.", "A search with twice the effort, from another seed, found a lower form, by over 0.02 J/m², in 3 of 34 films with an ending or moved ions that keep their phase. The largest gain was 0.09 J/m², or 8% of their mean surface energy.", "The records give the forms so found, but a film with no such start may have missed as much.", "With hydrogen on the faces, the levels depend on which of several nearly tied arrangements is lowest. In 33 of our first 94 watered films with several forms, those within 0.1 eV of each other differed by over 0.5 eV in the vacuum's step, and by up to 1.9 eV, or 30% of an ionisation energy.", "In PBEsol, Quantum ESPRESSO's energies for each area differ from VASP's by 1.1% on average, in 82 of our bare films.", "On average over the 306 of our bare Hf0.5Zr0.5O2 films that had both, one-shot HSE06 differs from self-consistent HSE06 by 0.2% in the energy for each area, +0.05 eV (+0.6%) in the ionisation energy and +0.13 eV (+2.4%) in the gap."], "doubts": ["Some of these results are doubtful; see the notes after them."], "thickness_at_the_crystal's_density_nm": 1.45, "r²SCAN+rVV10_phase": "Of the 81 bonds that its middle has as cut, it has broken 0, and it has made 0 new. As vectors they lie 0.18 Å from the crystal's. The coordination there is 6.5. So it keeps its phase. It is only metastable, as another film that was found lies 1.40 eV a cell (88 meV per cation) lower in r²SCAN+rVV10, at the same lattice. Of the 81 bonds that that one's middle has as cut, it has broken 13, and it has made 8 new. As vectors they lie 0.70 Å from the crystal's. The coordination there is 6.8. So it has left its phase, as it was cut. Of the compound's crystals that we calculated, each turned and strained to fit, the nearest to its middle is polar orthorhombic (Pca2₁), with the atoms a root-mean-square 0.05 Å off, and the next is tetragonal (P4₂/nmc), at 0.38 Å. So it may be the same phase turned or shifted.", "energies": {"about": "The film's energy over that of its crystal and the gases, for the area of its two faces, so it's their mean. The cell takes up 8 H2O, as free molecules at 0 K.", "excess_energy_J_per_m2": {"r²SCAN+rVV10": -0.322, "r²SCAN": -0.35, "PBEsol": -0.43, "LDA": -0.832, "one-shot HSE06": -0.227}, "the_compound's_usual_phase": "monoclinic (P2₁/c)", "the_film's_energy_over_that_phase's_crystal_and_the_gases_meV_per_cation": {"r²SCAN+rVV10": -53.8, "r²SCAN": -45.8, "PBEsol": -68.4, "LDA": -195.6, "one-shot HSE06": 0.8}, "its_own_crystal's_part_of_that_meV_per_cation": {"r²SCAN+rVV10": 38.7, "r²SCAN": 54.6, "PBEsol": 55.2, "LDA": 43.3, "one-shot HSE06": 66.1}, "coverage": "10.87 × (H2O taken up) per nm²", "energy_of_the_change_from_the_bare_film_eV": {"for": "each (H2O taken up)", "r²SCAN+rVV10": -1.452, "r²SCAN": -1.321, "PBEsol": -1.299, "LDA": -1.658, "one-shot HSE06": -1.166, "methods_agree_on_the_sign": "yes"}}, "r²SCAN+rVV10_stress": {"about": "The film's stress beyond its crystal's, as the mean of its two faces. It's positive where a face would shrink, and x is along the cell's first axis.", "excess_stress_N_per_m": {"xx": -1.32, "yy": -1.01, "xy": -0.77}}, "r²SCAN+rVV10_polarisation": {"the_crystal's_bound_charge_by_formal_charges": "0.87 e on each face of the cell (38 μC/cm²), positive on the bottom", "cations'_mean_shift_against_the_anions_along_x_y_and_the_normal_A": {"in_the_crystal": [0.0, -0.211, -0.197], "in_the_film's_middle": [0.011, -0.168, -0.065]}, "about_that_shift": "The film's is the crystal's, plus the mean change in each middle cation's offset from the centre of the 8 anions that are its nearest in the unstrained crystal.", "that_shift_in_the_middle_along_the_crystal's_as_percent_of_it": 58}, "levels_eV": {"the_top's_vacuum_over_the_bottom's": {"r²SCAN+rVV10": 2.24, "r²SCAN": 2.25, "PBEsol": 2.05, "LDA": 2.07}, "about_the_edges": "Against the vacuum beside each face. The film's own edges are its last filled and first empty levels, wherever in the film they lie. The crystal's edges are those of the bulk, placed by the mean potential at the middle layers' cations, so they leave out surface states and confinement.", "the_film's_own_edges": {"r²SCAN+rVV10": {"top": {"ionisation_energy": 5.96, "electron_affinity": 2.8}, "bottom": {"ionisation_energy": 3.72, "electron_affinity": 0.56}, "gap": 3.16}, "one-shot HSE06": {"top": {"ionisation_energy": 6.76, "electron_affinity": 2.8}, "bottom": {"ionisation_energy": 4.52, "electron_affinity": 0.56}, "gap": 3.96}}, "the_crystal's_edges": {"r²SCAN+rVV10": {"top": {"ionisation_energy": 6.65, "electron_affinity": 2.15}, "bottom": {"ionisation_energy": 4.41, "electron_affinity": -0.09}, "gap": 4.5}, "one-shot HSE06": {"top": {"ionisation_energy": 7.4, "electron_affinity": 1.68}, "bottom": {"ionisation_energy": 5.16, "electron_affinity": -0.56}, "gap": 5.72}}, "change_in_the_crystal's_ionisation_energy_from_the_bare_film_as_the_faces'_mean": {"r²SCAN+rVV10": -1.13, "one-shot HSE06": -1.13, "methods_agree_on_the_sign": "yes"}}, "r²SCAN+rVV10_structure": {"about": "Coordinations are Hoppe's effective ones, with their weighted bond lengths. An anion's charge is Bader's, with its hydrogens'. A face's anions are those down to 1.2 Å under its outer layer of cations.", "space_group_within_0.05_A": "P1", "its_cut_leaves_two_like_faces": false, "the_crystal": {"coordination": 6.8, "bond_A": 2.139, "bader_charge_e": 2.67, "anions": ["4 O on 3 cations at 2.11 Å, -1.33 e", "4 O on 4 cations at 2.18 Å, -1.34 e"]}, "layers_of_cations_from_the_top": {"coordination": [6.5, 6.6, 6.4, 6.5, 6.4, 6.6, 6.6, 6.4], "bond_A": [2.131, 2.135, 2.126, 2.129, 2.124, 2.132, 2.128, 2.118], "bader_charge_e": [2.7, 2.68, 2.67, 2.68, 2.67, 2.67, 2.67, 2.69]}, "spacings_between_them_A": [1.845, 1.836, 1.84, 1.83, 1.848, 1.856, 1.705], "their_changes_from_the_crystal's_percent": [1.5, 1.0, 1.2, 0.7, 1.6, 2.1, -6.3], "each_face's_anions_and_any_foreign_ones_inside": {"top": ["3 O on 3 cations at 2.10 Å, -1.31 e", "2 OH on 1 cation at 2.08 Å, -0.67 e", "2 OH on 2 cations at 2.15 Å, -0.69 e", "1 OH2 on 0 cations, -0.01 e", "1 OH2 on 1 cation at 2.26 Å, -0.01 e"], "bottom": ["2 O on 3 cations at 2.09 Å, -1.32 e", "2 OH on 1 cation at 2.09 Å, -0.69 e", "1 OH on 2 cations at 2.16 Å, -0.69 e", "1 OH on 3 cations at 2.27 Å, -0.69 e", "1 OH2 on 0 cations, -0.02 e", "1 OH2 on 1 cation at 2.28 Å, -0.01 e"]}, "cell_A": [[5.039, 0.0, 0.0], [0.0, 7.304, 0.0], [0.0, 0.0, 35.4]], "fractional_positions": {"H": "0.5786 0.5089 0.8027; 0.6074 0.5889 0.7610; 0.5288 0.3023 0.7542; 0.9245 0.3733 0.7477; 0.5894 0.8579 0.7433; 0.2822 0.2451 0.7301; 0.1172 0.9573 0.7079; 0.0724 0.5166 0.6986; 0.6679 0.7784 0.2951; 0.8368 0.3576 0.2900; 0.6793 0.0494 0.2676; 0.0316 0.1488 0.2562; 0.3482 0.6865 0.2516; 0.4235 0.1212 0.2445; 0.2503 0.4129 0.2365; 0.1834 0.3145 0.1973", "O": "0.6496 0.4806 0.7783; 0.4732 0.2100 0.7352; 0.5633 0.7398 0.7317; 0.9921 0.3300 0.7237; 0.9354 0.9691 0.6998; 0.0687 0.6029 0.6768; 0.5630 0.4738 0.6754; 0.4839 0.0022 0.6725; 0.0457 0.2361 0.6468; 0.4469 0.7325 0.6266; 0.9269 0.8446 0.6245; 0.5154 0.2543 0.6211; 0.9471 0.4930 0.5939; 0.5269 0.9859 0.5754; 0.0554 0.1033 0.5714; 0.4693 0.5172 0.5709; 0.0442 0.7532 0.5409; 0.4674 0.2470 0.5242; 0.9373 0.3648 0.5192; 0.5221 0.7744 0.5187; 0.9451 0.0141 0.4895; 0.5249 0.5037 0.4722; 0.4658 0.0366 0.4674; 0.0539 0.6213 0.4667; 0.0511 0.2733 0.4371; 0.4739 0.7677 0.4216; 0.9452 0.8795 0.4157; 0.5326 0.2897 0.4151; 0.9755 0.5256 0.3800; 0.4791 0.5541 0.3679; 0.5178 0.0185 0.3677; 0.0376 0.1375 0.3619; 0.0452 0.7995 0.3327; 0.4176 0.2890 0.3200; 0.5332 0.7871 0.3144; 0.8698 0.4384 0.3111; 0.9639 0.0889 0.2788; 0.2716 0.5780 0.2625; 0.4825 0.0253 0.2620; 0.2330 0.2899 0.2229", "Hf": "0.7326 0.2201 0.6834; 0.2673 0.4746 0.6314; 0.7350 0.7365 0.5795; 0.2621 0.9960 0.5271; 0.7343 0.2550 0.4749; 0.2674 0.5126 0.4232; 0.7406 0.7726 0.3722; 0.2613 0.0288 0.3181", "Zr": "0.6986 0.7470 0.6765; 0.2608 0.0069 0.6243; 0.7315 0.2679 0.5725; 0.2626 0.5265 0.5209; 0.7340 0.7868 0.4697; 0.2642 0.0460 0.4170; 0.7159 0.2979 0.3631; 0.2405 0.5519 0.3208"}}, "notes_on_the_results": {"doubts": ["The first empty level of the film lies so near the vacuum's that it may be a state of the vacuum.", "By formal charges, the crystal's polarisation and any moved ions leave over 11 μC/cm² on each face. So its energy and stress include those of the field and the changed polarisation throughout it, and aren't its faces' own.", "Any faces with which it leaves its phase are passed over, so its faces needn't be those that it has at other thicknesses.", "The bare film that its change counts from is only metastable, 0.21 J/m² over one that has left the phase, in r²SCAN+rVV10.", "No barrier towards the lower film was calculated, so this one may only rest on a shoulder on the way there.", "Some of its molecules are on no cation, and can turn at little cost, so its levels and the vacuum's step are those of just one of many nearly tied arrangements."]}, "run_times": ["a crystal's r²SCAN+rVV10 relaxation in VASP, with steps from PET-MAD, 5 runs (12 to 24 atoms): 246 to 776 s each on 16 vCPUs (AMD EPYC, Intel Xeon).", "a search of the faces with the learned potential PET-MAD, 6 runs (48 to 72 atoms): 270 to 1,919 s each on 16 vCPUs (AMD EPYC).", "a film's r²SCAN+rVV10 relaxation in VASP, with steps from PET-MAD, 12 runs (48 to 72 atoms): 386 to 1,568 s each on 16 vCPUs (AMD EPYC, Intel Xeon).", "relaxations with the learned potential PET-MAD, 8 runs (48 to 72 atoms): 37 to 137 s each on 8 vCPUs (AMD EPYC, Intel Xeon).", "a film's single points in VASP, in r²SCAN+rVV10, r²SCAN, PBEsol and the LDA, with Bader's charges by critic2, 2 runs (48 to 72 atoms): 817 to 1,227 s each on 16 vCPUs (AMD EPYC).", "a film's one-shot HSE06 single point in VASP, after one in r²SCAN+rVV10, 2 runs (48 to 72 atoms): 612 to 1,122 s each on 16 vCPUs (AMD EPYC).", "a crystal's single points in VASP, in r²SCAN+rVV10, r²SCAN, PBEsol and the LDA, with Bader's charges by critic2 (12 atoms): 143 s on 8 vCPUs (Intel Xeon).", "a crystal's one-shot HSE06 single point in VASP, after one in r²SCAN+rVV10, 3 runs (12 atoms): 174 to 288 s each on 8 vCPUs (AMD EPYC).", "a crystal's single points in VASP, in r²SCAN+rVV10, r²SCAN, PBEsol and the LDA, with Bader's charges by critic2, 2 runs (12 atoms): 169 to 322 s each on 16 vCPUs (AMD EPYC).", "a film's HSE06 single point in VASP, after one in r²SCAN+rVV10 (48 atoms): 5,408 s on 32 vCPUs (Intel Xeon).", "a crystal's HSE06 single point in VASP, after one in r²SCAN+rVV10 (12 atoms): 976 s on 32 vCPUs (AMD EPYC).", "a molecule's r²SCAN+rVV10 relaxation in VASP, and its single points in the other functionals (3 atoms): 457 s on 16 vCPUs (AMD EPYC)."]}